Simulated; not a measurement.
{"formula": "La2(SeO3)3", "space_group": "P-1", "property": "refractive index and optical absorption", "method": {"name": "r²SCAN by independent particles, moved to HSE06's gap, without excitons, local fields, phonons or spin–orbit coupling", "program": "dft", "known_error": "In our tests on 54 crystals with direct gaps over 1.2 eV, it missed the refractive index measured below the gap by 3% on average, while Abbe numbers were about a quarter too high, and absorption near the edge was often only half the measured."}, "notes": ["Local fields, which are strong in a molecule or a molecular ion, would lower the index most along its bonds, and can halve the birefringence. r²SCAN misplaces the f levels of La, so the transitions from or to them are unreliable.", "Coordinates of k are in the reciprocal axes of the conventional cell.", "The remaining notes are on the crystal's structure and ground state.", "The gap in r²SCAN is typically 20 to 30% too narrow, by our tests."], "values": {"refractive_index_at_long_wavelengths": 1.86, "electronic_permittivity": 3.45, "refractive_index_at_589_nm": 1.89, "refractive_index_at_589_nm_by_polarisation": {"at 42° from b": 1.82, "at 4° from a": 1.88, "at 50° from c": 1.96}, "birefringence_at_long_wavelengths": 0.128, "birefringence_at_589_nm": 0.138, "abbe_number": 38, "onset_of_direct_absorption_at_1_per_μm_eV": 5.57, "onset_above_band_gap_eV": 0.1, "onset_of_direct_absorption_at_10_per_μm_eV": 5.75, "direct_absorption_at_589_nm_per_μm": 0, "efficiency_of_an_ideal_solar_cell_0.5_μm_thick_by_direct_absorption_percent": 0.0}, "structure": {"cell": {"a": 7.209, "b": 8.109, "c": 9.386, "alpha": 70.54, "beta": 75.76, "gamma": 63.77}, "sites": [["La", "2i", 0.1303, 0.346, 0.3241], ["La", "2i", 0.2707, 0.6929, 0.8736], ["Se", "2i", 0.0528, 0.8196, 0.2589], ["Se", "2i", 0.3056, 0.2346, 0.9651], ["Se", "2i", 0.3688, 0.7787, 0.4927], ["O", "2i", 0.032, 0.3347, 0.5963], ["O", "2i", 0.1143, 0.2076, 0.1051], ["O", "2i", 0.1456, 0.7826, 0.6146], ["O", "2i", 0.1603, 0.0309, 0.8306], ["O", "2i", 0.1879, 0.436, 0.8336], ["O", "2i", 0.1889, 0.6646, 0.1469], ["O", "2i", 0.3252, 0.0073, 0.4233], ["O", "2i", 0.3977, 0.3362, 0.055], ["O", "2i", 0.4739, 0.3078, 0.3641]], "relaxed_in": "r²SCAN", "starting_structure": "a guess, made by putting other elements into another crystal's structure, and relaxing or resizing it with learned potentials"}, "ground_state": {"method": "r²SCAN", "program": "dft", "energy_above_hull_meV_per_atom": 8, "magnetic_order": "none"}, "notes_on_the_results": {"notes": ["Every transition is moved up by 0.99 eV, which makes the least direct gap 5.50 eV, as in HSE06. The band gap in HSE06 is 5.47 eV, and without phonons nothing is absorbed between the two.", "The transition across r²SCAN's least direct gap, at a point near k = (0.17, −0.34, 0.29), is weak: its Kane energy 2|p|²/m is 0.07 eV, as a mean over polarisations. The first transition at that point whose mean Kane energy is 1 eV or more lies 1.51 eV higher.", "Some polarisation reaches 1 per μm at 5.53 eV, and at 5.63 eV all of them do, a spread of 0.11 eV. The first polarisation lies at 54° from a and the last at 56° from a, 74° apart.", "Up to 13 eV, the mean ε₂, smoothed by 0.1 eV, has peaks of 4.0 at 7.4 eV and 4.3 at 11.1 eV.", "The onsets share the error of HSE06's gap. In our tests on crystals other than halides to which it gave 4 to 6 eV, HSE06 missed 14 measured band gaps by 0.4 eV on average, nearly always too narrow, and 28 edges of absorption by as much, either way.", "The remaining notes are on the crystal's structure and ground state.", "The crystal lies 8 meV per atom above another structure of this formula, a measured one (COD 2010987) in space group Pnma."]}, "run_times": {"this_property": ["HSE06 single point with band energies (28 atoms, 18 k-points, bands at 9 k-points): 44 s on 16 vCPUs (AMD EPYC).", "r²SCAN single point with independent-particle optics (28 atoms, 48 k-points, 266 bands, k·p interpolation between the k-points): 58 s on 16 vCPUs (AMD EPYC).", "r²SCAN single point with independent-particle optics (28 atoms, 48 k-points, 1 k-point for the optics, 105 empty bands): 27 s on 16 vCPUs (AMD EPYC).", "Together these used 34 vCPU-minutes."]}}